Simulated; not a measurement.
{"formula": "KMnGa2(PO4)3·2H2O", "space_group": "C2/c", "property": "effective masses", "method": {"name": "r²SCAN+U without spin–orbit coupling or phonons, as the bare bands' conductivity masses, averaged over each edge's carriers at 300 K", "program": "The DFT code and BoltzTraP2 26.3.1"}, "notes": ["A carrier's mass is the harmonic mean over directions.", "The distance to the next band is the least at one k-point, among the states within 0.1 eV of the edge.", "A density-of-states mass is that of one band with both spins which would hold as many carriers.", "The moments are held in their order, which a real crystal may have lost at 300 K. Another order, even of nearly the same energy, can halve or double a heavy mass.", "Values are capped at 50 mₑ. A heavier mass is only rough, and the interpolation's noise can make it far too light.", "These masses can depend strongly on the U, and with the same U two codes differed by a quarter in one of our tests. Real carriers in such a crystal may hop as small polarons, which are left out.", "The remaining notes are on the crystal's structure and ground state.", "In our tests on oxides of divalent Mn or Ni, the gap in r²SCAN with a U was mostly too narrow, by up to 1.8 eV.", "r²SCAN+U can choose the wrong magnetic order, or give one to a crystal that really has none."], "caution": "Some of these results are doubtful; see the notes after them.", "structure": {"cell": {"a": 13.552, "b": 10.124, "c": 8.869, "beta": 107.56}, "sites": [["K", "4e", 0, 0.1382, 0.25], ["Mn", "4e", 0, 0.7829, 0.25], ["Ga", "8f", 0.1693, 0.4264, 0.5683], ["H", "8f", 0.144, 0.2661, 0.0576], ["H", "8f", 0.1504, 0.1175, 0.0126], ["P", "4e", 0, 0.4966, 0.25], ["P", "8f", 0.2125, 0.1261, 0.6802], ["O", "8f", 0.0591, 0.4036, 0.3833], ["O", "8f", 0.0704, 0.4065, 0.6955], ["O", "8f", 0.1046, 0.0964, 0.6877], ["O", "8f", 0.1027, 0.1918, 1.0015], ["O", "8f", 0.204, 0.4081, 0.1607], ["O", "8f", 0.2299, 0.0432, 0.5447], ["O", "8f", 0.2341, 0.2732, 0.6591]], "relaxed_in": "r²SCAN+U (U = 1.7 eV on Mn)", "starting_structure": "a measured one from the Crystallography Open Database"}, "values": {"electron_mass_mₑ": 0.48, "electron_masses_by_direction_mₑ": {"at 15° from the normal to the ab plane": 0.45, "along b": 0.47, "at 15° from a": 0.52}, "electron_density_of_states_mass_mₑ": 0.3, "effective_density_of_conduction_states_at_300_K_per_cm3": 4.1e+18, "conduction_bottom_at": "Γ", "distance_to_the_next_conduction_band_of_its_spin_eV": 1.5, "distance_to_the_conduction_bottom_of_the_other_spin_eV": 0.11, "hole_mass_mₑ": 44, "hole_masses_by_direction_mₑ": {"at 7° from a": 24, "along b": 49, "at 7° from the normal to the ab plane": "over 50"}, "hole_density_of_states_mass_mₑ": 11, "effective_density_of_valence_states_at_300_K_per_cm3": 9e+20, "valence_top_at": "Γ", "distance_to_the_next_valence_band_of_its_spin_eV": 0.0, "distance_to_the_valence_top_of_the_other_spin_eV": 1.44}, "ground_state": {"method": "r²SCAN+U", "program": "dft", "energy_above_hull_meV_per_atom": 0, "magnetic_order": "ferromagnetic", "kind_of_order_is_decided_in_this_method": false}, "notes_on_the_results": {"notes": ["Holes, whose edge lies at Γ: 24.5 mₑ at 7° from a, 49.0 along b and 130 at 7° from the normal to the ab plane, with a harmonic mean of 43.6. Their density-of-states mass, that of one band with both spins which would hold as many carriers as all their valleys do, is 10.9 mₑ. At the edge's own wavevector, the next band of its spin lies 0.02 eV lower. Among the states within 0.1 eV of the edge, that vertical distance falls to zero. The other spin's edge lies about 1.44 eV lower.", "The remaining notes are on the crystal's structure and ground state.", "The magnetic order is undecided, since the lowest states are too close to rank with confidence.", "The gap depends on the order: in r²SCAN+U and on the same k-points, another state, with opposed spins and no net moment, has a gap that is 0.07 eV wider."], "on_the_method": {"known_error": "We have no test on magnets or on bands as narrow as its holes', whose masses depend strongly on the functional and the U, and whose real carriers often hop as small polarons."}}, "run_times": {"this_property": ["r²SCAN+U single point with band energies, 6 runs (50 atoms, 72 k-points, spin-polarised): from 35 s (bands at 1 k-point) to 4.6 min (bands at 320 k-points) on 16 vCPUs (AMD EPYC), summing to 13 min.", "BoltzTraP2, band interpolation and Boltzmann transport (50 atoms, 6 bands, 193 irreducible k-points): 5 s on 4 vCPUs (Intel Xeon).", "Together these used 3.4 vCPU-hours."]}}